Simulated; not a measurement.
{"material": "amorphous SiO₂/largely crystalline HfO₂ with an oxide layer of Ta", "family": "dipole layers between amorphous silica and largely crystalline hafnia", "design": {"dopant": "Ta", "codopant": null, "share": 50}, "added_cations_1e14_per_cm2": {"Ta": 7.26}, "method": "Learned potentials made this structure. NEP89 quenched the two films, and PET-MAD relaxed them, and then, with every mass set to 25 u, melted the middle of the stack at 5000 K, held it at 3200 K for 4.5 ps, cooled it to 1400 K in 9 ps and then to 100 K, and relaxed it. r²SCAN at 500 eV (PAW, Γ point, dipole correction) then relaxed it for up to 12 steps, towards 0.12 eV/Å. Atoms tagged 0 stayed where the potentials put them, and those tagged 2 moved as one body. The undoped stacks' and crystalline oxides' values were calculated beforehand in the DFT code, with the same PAW files. A threshold shift is the vacuum step of a blank, which is the same stack with a layer of HfO₂, less this stack's.", "check_against_measurements": "This method missed its check: for six elements, differences between mean shifts were 0.32 V off, where 0.25 was allowed and predicting no change gives 0.44. That supports a large change's direction, and not its size. The other quantities are unchecked.", "limits": "There is no silicon channel, gate metal or fixed charge, and the layer was put at the interface by hand. The potentials have no explicit long-range electrostatics. PET-MAD's energies favour large dipoles more than r²SCAN's do, so it probably exaggerates differences between layers. The slab's free faces can set its gap. The melt's height is fixed by an assumed volume for each oxide, which the added thickness mostly repeats.", "note": "This is one small glass. Its step scatters from glass to glass by 0.6 to 1.2 V, depending on the layer, so only the mean of many is a prediction. A state's shares are as the DFT code divides it among the atoms, and another division would give other shares.", "zero_of_the_shifts": "The blank only adds HfO₂ to HfO₂, which should shift nothing, yet its vacuum step lies 0.26 ± 0.05 V from that of the stack with no layer, for an unknown cause. So the zero of these shifts is unsure by about that much, and those from the blank were mostly more negative than the measured ones. This layer's mean shift is negative from the blank and positive from the stack with no layer, so the calculation doesn't show which way it moves a threshold.", "threshold_shift_of_all_cells_V": {"mean": -0.119, "standard_error": 0.067, "cells": 127, "mean_from_the_stack_with_no_layer": 0.142}, "r2SCAN": {"vacuum_step_hafnia_less_silica_eV": -1.986, "slab_gap_eV": 3.695, "highest_filled_state_shares": {"O": 0.95, "Si": 0.01, "Hf": 0.02, "Ta": 0.03}, "lowest_empty_state_shares": {"O": 0.33, "Si": 0.0, "Hf": 0.05, "Ta": 0.62}, "threshold_shift_V": 0.617, "largest_force_left_eV_per_angstrom": 0.066, "dopants": {"Ta": {"effective_coordination_number": 5.22, "oxygen_bond_angstrom": 1.947, "share_of_its_oxygens_on_Si": 0.46, "share_of_its_oxygens_on_Hf": 0.37}}, "Si_O_Si_bridges": 38, "oxygens_on_one_Si": 20, "O_O_bonds": 0}, "structure_from_the_learned_potentials": {"cell_angstrom": [10.5, 10.5, 30.0], "elements": "O O Si O O O O Si Si O O Si O O O Si O O Si Si Si O O Si O O O Si O O Si Si O O O O O Si Si O O O Si Si O O Si O O Si O O O O O O O O O Si O Si Si O O O O Si Si O O Si Hf O O O Hf Hf O O O Hf O Hf O Hf Hf O O Hf Hf O O O O Hf O O O O Hf Hf O Hf Hf O O O O O O O O O Hf Hf Hf Hf O O O O O Hf O O Hf O O O O Hf O O O Hf Hf O O O Hf O O O O O O O O Ta O Ta O Ta O O O O Ta O Ta Ta O O O Ta O O O O Ta O", "tags": "1000101110101100011011011111001100111011010100010001010111100101000010001122121211112122222221222112121221121122111212221221111111121222112212211111111111111111111111111111", "positions_angstrom": [[0.492, 9.331, 10.565], [0.514, 7.755, 8.177], [7.578, 5.099, 6.216], [5.448, 2.96, 7.57], [0.362, 2.846, 17.25], [6.96, 9.418, 5.998], [9.316, 8.643, 12.533], [7.273, 3.163, 11.547], [3.152, 1.404, 10.482], [1.35, 4.02, 5.631], [8.392, 3.724, 15.528], [0.034, 3.964, 6.616], [1.656, 2.004, 10.473], [4.047, 2.073, 11.692], [3.249, 5.728, 5.861], [6.077, 6.374, 8.469], [7.47, 6.648, 5.642], [9.798, 6.123, 9.861], [2.101, 9.336, 10.307], [3.808, 7.034, 6.626], [5.091, 5.015, 10.743], [8.316, 4.161, 10.836], [5.039, 7.69, 5.797], [9.579, 9.671, 11.315], [2.68, 7.996, 10.951], [8.22, 9.777, 10.385], [7.355, 1.812, 10.568], [9.953, 6.861, 16.935], [6.71, 7.757, 7.902], [0.316, 5.029, 7.807], [7.882, 0.617, 9.501], [3.368, 2.317, 13.149], [4.504, 6.445, 8.0], [2.979, 3.756, 7.702], [7.49, 3.072, 13.181], [3.042, 10.401, 11.035], [0.25, 4.014, 11.387], [4.164, 3.02, 8.527], [9.586, 5.118, 11.116], [9.802, 0.732, 11.756], [4.05, 3.232, 5.379], [1.827, 5.94, 9.821], [5.555, 2.891, 5.963], [7.288, 4.171, 14.402], [9.461, 0.794, 8.81], [3.743, 1.508, 8.935], [9.966, 0.881, 7.28], [3.968, 5.842, 11.496], [0.534, 10.145, 6.967], [2.902, 4.169, 6.111], [2.411, 9.718, 8.707], [6.094, 6.088, 10.041], [6.595, 4.036, 5.451], [5.91, 4.017, 11.671], [0.008, 2.388, 7.003], [3.038, 4.038, 15.832], [7.539, 9.144, 17.063], [1.8, 6.133, 12.703], [5.592, 7.69, 15.897], [0.559, 6.25, 8.818], [9.084, 4.483, 6.05], [6.608, 8.956, 15.724], [1.488, 8.949, 7.621], [4.387, 4.017, 9.726], [8.576, 0.774, 6.47], [6.12, 1.372, 5.788], [6.996, 5.216, 7.751], [7.029, 0.372, 6.724], [2.491, 6.434, 11.243], [2.605, 8.134, 6.735], [6.599, 0.377, 8.349], [6.583, 7.89, 6.278], [1.594, 2.125, 18.679], [2.861, 8.831, 20.89], [6.556, 5.562, 24.613], [1.637, 0.314, 22.807], [4.296, 3.877, 20.443], [2.748, 9.061, 23.089], [8.184, 3.428, 19.068], [9.414, 3.813, 22.609], [6.116, 3.969, 18.08], [1.828, 5.565, 18.834], [8.335, 1.973, 21.092], [9.564, 3.529, 20.538], [4.114, 2.064, 24.578], [1.543, 9.072, 19.278], [0.162, 0.311, 24.194], [4.167, 0.315, 22.613], [9.362, 2.064, 24.569], [2.751, 2.064, 23.098], [7.998, 5.562, 23.085], [9.361, 5.567, 24.565], [6.557, 9.057, 24.614], [0.676, 4.143, 19.521], [1.305, 2.062, 24.621], [5.412, 0.308, 24.198], [4.164, 3.811, 22.614], [0.165, 9.171, 20.703], [2.722, 0.288, 19.261], [6.883, 3.81, 22.806], [4.312, 7.396, 20.317], [5.411, 7.309, 24.192], [0.844, 6.061, 17.185], [5.412, 3.81, 24.199], [8.0, 2.061, 23.091], [0.612, 6.918, 19.745], [3.035, 5.638, 20.747], [1.634, 3.812, 22.808], [8.594, 5.458, 20.785], [5.412, 9.152, 20.729], [9.412, 7.311, 22.602], [6.884, 0.31, 22.804], [10.134, 8.413, 17.527], [5.606, 5.576, 20.195], [9.238, 10.39, 17.201], [0.159, 3.812, 24.197], [6.786, 9.149, 19.227], [2.748, 5.564, 23.092], [1.304, 5.564, 24.615], [9.416, 0.316, 22.607], [5.249, 7.936, 18.507], [4.162, 7.309, 22.608], [6.557, 2.058, 24.618], [4.338, 0.522, 20.431], [0.341, 1.899, 20.416], [3.219, 3.917, 13.352], [9.536, 0.37, 20.517], [3.118, 2.174, 20.993], [7.521, 8.544, 14.459], [2.835, 7.526, 18.604], [3.415, 9.355, 16.525], [0.159, 7.311, 24.189], [8.167, 9.162, 20.98], [1.631, 7.312, 22.797], [4.114, 9.06, 24.564], [7.998, 9.061, 23.084], [7.387, 5.376, 18.974], [5.554, 2.296, 20.182], [6.882, 7.311, 22.796], [1.306, 9.059, 24.614], [9.4, 7.462, 20.552], [9.363, 9.062, 24.559], [4.112, 5.564, 24.569], [1.88, 1.684, 13.087], [5.091, 2.087, 17.038], [7.769, 7.371, 19.356], [7.486, 5.749, 14.039], [8.154, 0.313, 19.028], [2.97, 6.701, 15.37], [8.728, 7.217, 13.746], [5.637, 0.341, 18.735], [2.222, 5.197, 14.379], [4.285, 5.695, 17.453], [4.043, 0.679, 16.106], [2.566, 1.392, 16.955], [5.82, 4.136, 15.164], [9.954, 0.898, 15.677], [10.08, 2.587, 13.643], [10.041, 2.823, 15.53], [3.151, 3.68, 18.709], [6.725, 2.029, 18.374], [4.667, 4.013, 16.652], [9.787, 7.066, 15.264], [8.707, 5.974, 17.508], [3.996, 1.512, 14.415], [3.975, 7.542, 16.819], [0.65, 4.442, 14.898], [0.253, 0.204, 18.556], [7.787, 1.515, 16.994], [9.428, 6.03, 12.428], [0.43, 2.21, 11.998], [5.725, 10.281, 15.582]]}, "structure_after_r2SCAN": {"cell_angstrom": [10.5, 10.5, 30.0], "elements": "O O Si O O O O Si Si O O Si O O O Si O O Si Si Si O O Si O O O Si O O Si Si O O O O O Si Si O O O Si Si O O Si O O Si O O O O O O O O O Si O Si Si O O O O Si Si O O Si Hf O O O Hf Hf O O O Hf O Hf O Hf Hf O O Hf Hf O O O O Hf O O O O Hf Hf O Hf Hf O O O O O O O O O Hf Hf Hf Hf O O O O O Hf O O Hf O O O O Hf O O O Hf Hf O O O Hf O O O O O O O O Ta O Ta O Ta O O O O Ta O Ta Ta O O O Ta O O O O Ta O", "tags": "1000101110101100011011011111001100111011010100010001010111100101000010001122121211112122222221222112121221121122111212221221111111121222112212211111111111111111111111111111", "positions_angstrom": [[0.523, 9.453, 10.411], [0.514, 7.755, 8.177], [7.578, 5.099, 6.216], [5.448, 2.96, 7.57], [0.634, 2.745, 17.061], [6.96, 9.418, 5.998], [9.521, 8.433, 12.218], [7.261, 3.212, 11.477], [3.151, 1.363, 10.455], [1.35, 4.02, 5.631], [8.555, 3.986, 15.37], [0.034, 3.964, 6.616], [1.615, 1.833, 10.456], [4.015, 2.152, 11.589], [3.249, 5.728, 5.861], [6.077, 6.374, 8.469], [7.47, 6.648, 5.642], [9.775, 6.129, 9.818], [2.131, 9.352, 10.294], [3.808, 7.034, 6.626], [5.08, 5.036, 10.73], [8.204, 4.241, 10.678], [5.039, 7.69, 5.797], [9.621, 9.658, 11.191], [2.579, 8.0, 11.001], [8.219, 9.785, 10.347], [7.377, 1.829, 10.55], [10.504, 6.91, 16.631], [6.71, 7.757, 7.902], [0.316, 5.029, 7.807], [7.879, 0.632, 9.483], [3.41, 2.392, 13.07], [4.504, 6.445, 8.0], [2.979, 3.756, 7.702], [7.582, 3.204, 13.089], [3.144, 10.359, 11.022], [0.165, 3.831, 11.133], [4.164, 3.02, 8.527], [9.577, 5.02, 10.978], [9.801, 0.638, 11.85], [4.05, 3.232, 5.379], [1.805, 5.924, 9.842], [5.555, 2.891, 5.963], [7.431, 4.346, 14.269], [9.461, 0.794, 8.81], [3.743, 1.508, 8.935], [9.966, 0.881, 7.28], [3.957, 5.87, 11.471], [0.534, 10.145, 6.967], [2.902, 4.169, 6.111], [2.411, 9.718, 8.707], [6.09, 6.112, 10.045], [6.595, 4.036, 5.451], [5.872, 4.017, 11.661], [0.008, 2.388, 7.003], [3.244, 4.171, 15.835], [8.024, 9.263, 16.781], [1.81, 6.115, 12.732], [6.056, 7.791, 15.63], [0.559, 6.25, 8.818], [9.084, 4.483, 6.05], [7.071, 9.06, 15.462], [1.488, 8.949, 7.621], [4.397, 4.055, 9.688], [8.576, 0.774, 6.47], [6.12, 1.372, 5.788], [6.996, 5.216, 7.751], [7.029, 0.372, 6.724], [2.465, 6.43, 11.263], [2.605, 8.134, 6.735], [6.599, 0.377, 8.349], [6.583, 7.89, 6.278], [2.073, 2.225, 18.36], [3.487, 8.989, 20.574], [7.186, 5.677, 24.26], [2.267, 0.429, 22.454], [4.954, 3.965, 20.119], [3.378, 9.176, 22.736], [8.696, 3.557, 18.748], [10.043, 3.927, 22.256], [6.537, 4.084, 17.86], [2.469, 5.676, 18.479], [8.948, 2.093, 20.736], [10.149, 3.651, 20.166], [4.743, 2.179, 24.224], [2.143, 9.209, 19.003], [0.791, 0.426, 23.841], [4.797, 0.43, 22.26], [9.992, 2.179, 24.216], [3.38, 2.179, 22.745], [8.628, 5.676, 22.732], [9.99, 5.682, 24.212], [7.187, 9.172, 24.261], [1.296, 4.216, 19.113], [1.934, 2.177, 24.268], [6.042, 0.423, 23.845], [4.794, 3.926, 22.261], [0.753, 9.257, 20.404], [3.28, 0.421, 18.961], [7.513, 3.924, 22.453], [4.91, 7.494, 19.987], [6.041, 7.424, 23.838], [1.448, 6.158, 16.779], [6.041, 3.925, 23.846], [8.629, 2.176, 22.738], [1.192, 6.972, 19.382], [3.635, 5.718, 20.376], [2.264, 3.927, 22.455], [9.19, 5.562, 20.448], [6.012, 9.259, 20.412], [10.041, 7.426, 22.249], [7.514, 0.425, 22.451], [10.659, 8.458, 17.216], [6.212, 5.704, 19.956], [9.813, 10.386, 16.908], [0.789, 3.927, 23.844], [7.354, 9.243, 18.906], [3.378, 5.678, 22.738], [1.933, 5.679, 24.262], [10.045, 0.43, 22.253], [5.823, 7.999, 18.215], [4.792, 7.424, 22.254], [7.186, 2.173, 24.264], [4.914, 0.607, 20.1], [0.92, 2.004, 20.112], [3.274, 3.979, 13.358], [10.103, 0.469, 20.166], [3.772, 2.283, 20.679], [7.998, 8.663, 14.23], [3.37, 7.698, 18.313], [3.869, 9.458, 16.269], [0.789, 7.426, 23.836], [8.769, 9.287, 20.616], [2.26, 7.427, 22.444], [4.744, 9.175, 24.211], [8.628, 9.176, 22.73], [7.921, 5.486, 18.67], [6.205, 2.368, 19.864], [7.512, 7.426, 22.443], [1.935, 9.174, 24.261], [10.003, 7.559, 20.192], [9.993, 9.177, 24.206], [4.742, 5.679, 24.216], [1.922, 1.765, 13.102], [5.636, 2.167, 16.719], [8.333, 7.472, 19.047], [7.576, 5.927, 13.88], [8.692, 0.454, 18.669], [3.425, 6.787, 15.134], [9.025, 7.163, 13.563], [6.188, 0.44, 18.379], [2.307, 5.24, 14.425], [4.558, 5.806, 17.361], [4.515, 0.749, 15.836], [3.084, 1.538, 16.683], [5.962, 4.316, 15.029], [10.405, 0.824, 15.354], [10.047, 2.646, 13.568], [10.064, 2.777, 15.468], [3.774, 3.661, 18.417], [7.248, 2.144, 18.031], [4.912, 4.061, 16.572], [10.239, 7.059, 14.993], [9.323, 6.017, 17.283], [4.288, 1.567, 14.167], [4.421, 7.63, 16.502], [0.799, 4.318, 14.873], [0.818, 0.253, 18.27], [8.475, 1.803, 16.643], [9.594, 5.802, 12.375], [0.422, 2.14, 11.982], [6.2, 10.393, 15.299]]}, "run_times": ["melt and quench of 2 cells with the learned potential PET-MAD, 64 runs (172 atoms): 2,169 to 5,211 s each on 4 vCPUs (AMD EPYC, Intel Xeon).", "r²SCAN relaxation, 128 runs (172 atoms): 123 to 933 s each on 16 vCPUs (AMD EPYC, Intel Xeon).", "HSE06 single point, 4 runs (172 atoms): 501 to 856 s each on 16 vCPUs (AMD EPYC, Intel Xeon)."]}